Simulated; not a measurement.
{"formula": "Li13P4N10Br3", "space_group": "Fm-3m", "property": "dielectric response", "method": {"name": "r²SCAN perturbation theory, at 0 K", "program": "dft", "known_error": "In our tests against measurements, in r²SCAN, electronic permittivities of main-group and closed-shell compounds were typically 4% too high (65 crystals)."}, "notes": ["The indices and the reflectance, at normal incidence, hold well below the gap and above the vibrations, and the polarisability is by Clausius and Mossotti's relation.", "Tensors have x along a and y in the plane of a and b, and a Born tensor is that of the atom at its site's listed position, with a row for each direction of the field. An element's sites are numbered in the structure's order.", "The listed frequencies are harmonic, at Γ and transverse, with each degenerate set given once, and a negative one is imaginary. Stability away from Γ wasn't calculated.", "The remaining notes are on the crystal's structure and ground state.", "The gap in r²SCAN is typically 20 to 30% too narrow, by our tests."], "caution": "Some of these results are doubtful; see the notes after them.", "values": {"static_permittivity": null, "electronic_permittivity": 3.58, "ionic_permittivity": null, "refractive_index": 1.89, "principal_refractive_indices": [1.892, 1.892, 1.892], "birefringence": 0.0, "reflectance_below_the_gap": 0.095, "electronic_polarisability_Å3_per_formula_unit": 37.8, "static_permittivity_tensor": null, "electronic_permittivity_tensor": [[3.58, 0, 0], [0, 3.58, 0], [0, 0, 3.58]], "born_charges_e": [{"site": "Li1", "mean": 1.23, "tensor": [[0.88, 0, 0], [0, 1.4, 0], [0, 0, 1.4]]}, {"site": "Li2", "mean": 1.13, "tensor": [[1.13, 0.19, 0.19], [0.19, 1.13, 0.19], [0.19, 0.19, 1.13]]}, {"site": "Li3", "mean": 1.09, "tensor": [[1.52, 0, 0], [0, 0.87, -0.12], [0, -0.12, 0.87]]}, {"site": "P", "mean": 2.79, "tensor": [[2.79, 0.28, 0.28], [0.28, 2.79, 0.28], [0.28, 0.28, 2.79]]}, {"site": "N1", "mean": -2.22, "tensor": [[-2.22, -0.31, -0.31], [-0.31, -2.22, -0.31], [-0.31, -0.31, -2.22]]}, {"site": "N2", "mean": -2.24, "tensor": [[-2.2, 0, 0], [0, -2.26, -0.73], [0, -0.73, -2.26]]}, {"site": "Br", "mean": -1.19, "tensor": [[-0.91, 0, 0], [0, -1.33, 0], [0, 0, -1.33]]}], "infrared_active_frequencies_cm-1": [92, 124, 165, 232, 263, 316, 393, 409, 444, 476, 529, 644, 746, 979, 1098], "permittivity_that_each_adds": null, "other_optical_frequencies_cm-1": [-62, 64, 79, 95, 102, 113, 144, 164, 167, 177, 180, 183, 210, 220, 221, 225, 259, 266, 276, 283, 284, 294, 305, 330, 336, 368, 376, 384, 386, 391, 412, 424, 429, 435, 461, 470, 478, 489, 519, 531, 545, 546, 560, 575, 638, 639, 784, 791, 796, 803, 845, 848, 854, 968, 1069, 1109, 1162], "highest_polar_longitudinal_frequency_cm-1": 1133}, "structure": {"cell": {"a": 13.992}, "sites": [["Li", "24e", 0.1417, 0, 0], ["Li", "32f", 0.3666, 0.3666, 0.3666], ["Li", "48h", 0, 0.1821, 0.1821], ["P", "32f", 0.1779, 0.1779, 0.1779], ["N", "32f", 0.1131, 0.1131, 0.1131], ["N", "48g", 0.1144, 0.25, 0.25], ["Br", "24e", 0.3154, 0, 0]], "relaxed_in": "r²SCAN", "starting_structure": "a measured one from the Crystallography Open Database"}, "ground_state": {"method": "r²SCAN", "program": "dft", "energy_above_hull_meV_per_atom": 0, "magnetic_order": "none"}, "notes_on_the_results": {"notes": ["The static permittivity is too unsure to count as a result. A vibration at Γ is imaginary, at 62i cm⁻¹, so in r²SCAN the crystal would distort, unless zero-point motion or heat holds it. The ions' response holds only at a minimum. Moving the atoms along the vibration at 62i cm⁻¹ would lower the space group to I4/m, R-3 or C2/m, or further, depending on how its components are combined. As calculated, the static permittivity would be 15.5.", "The lowest optical vibration's kinetic energy is 72% Li and 27% Br, and the highest one's 60% N and 38% P.", "By site, the lowest vibration's kinetic energy is 39% Li3, 31% Li1 and 27% Br.", "The structure's symmetry forbids piezoelectricity."]}, "run_times": {"this_property": ["r²SCAN DFPT Γ-point phonons, permittivity and Born charges with their ground state (60 atoms, 16 k-points, further k-points of its own for the field's response): 87 s on 16 vCPUs (AMD EPYC)."]}}